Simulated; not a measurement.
{"formula": "KMnBi", "space_group": "P4/nmm", "property": "electronic permittivity and Born charges", "method": {"name": "HSE06 perturbation theory, with the ions held, on the structure from r²SCAN+rVV10, in its magnetic order", "program": "dft", "known_error": "In our tests of HSE06 on 15 magnetic insulators, beside four in which it gave no value or didn't finish, the electronic permittivity was typically 6% from the measured one, and no crystal's mean error was much over 10%, except in two compounds of Eu, whose values were 20 and 51% too high."}, "notes": ["The indices and the reflectance, at normal incidence, hold well below the gap and above the vibrations, and the polarisability is by Clausius and Mossotti's relation. A single permittivity is a mean over directions, and the single index and the reflectance follow from the mean electronic permittivity. The principal indices are listed lowest first, and the birefringence is their spread.", "Tensors have x along a and y in the plane of a and b, and a Born tensor is that of the atom at its site's listed position, with a row for each direction of the field.", "The structure's stability wasn't tested in HSE06.", "The remaining notes are on the crystal's structure and ground state.", "The ground state's two gaps alone don't show whether spin–orbit coupling has inverted the bands.", "Without spin–orbit coupling, the gap in r²SCAN+rVV10 of a compound of Pb, Bi or Po can be far wider than the real one, as it is in PbTe and Bi₂Te₃.", "With spin–orbit coupling a gap in r²SCAN+rVV10 is usually too narrow, unless the bands are inverted, so it needn't be nearer the real one than the gap without.", "r²SCAN+rVV10 can choose the wrong magnetic order, or give one to a crystal that really has none."], "caution": "Some of these results are doubtful; see the notes after them.", "values": {"electronic_permittivity": 8.27, "refractive_index": 2.88, "principal_refractive_indices": [2.521, 3.037, 3.037], "birefringence": 0.516, "reflectance_below_the_gap": 0.234, "electronic_polarisability_Å3_per_formula_unit": 15.5, "electronic_permittivity_tensor": [[9.23, 0, 0], [0, 9.23, 0], [0, 0, 6.36]], "born_charges_e": [{"site": "K", "mean": 1.12, "tensor": [[1.0, 0, 0], [0, 1.0, 0], [0, 0, 1.37]]}, {"site": "Mn", "mean": 1.18, "tensor": [[1.65, 0, 0], [0, 1.65, 0], [0, 0, 0.24]]}, {"site": "Bi", "mean": -2.3, "tensor": [[-2.65, 0, 0], [0, -2.65, 0], [0, 0, -1.61]]}]}, "structure": {"origin_choice": 2, "cell": {"a": 4.718, "c": 8.254}, "sites": [["K", "2c", 0.25, 0.25, 0.346], ["Mn", "2a", 0.75, 0.25, 0], ["Bi", "2c", 0.25, 0.25, 0.8011]], "relaxed_in": "r²SCAN+rVV10", "starting_structure": "a calculated one from the Materials Project"}, "ground_state": {"method": "r²SCAN+rVV10", "program": "dft", "energy_above_hull_meV_per_atom": 0, "magnetic_order": "antiferromagnetic"}, "notes_on_the_results": {"notes": ["Where the gap without exact exchange is narrow or closed, as it is here, HSE06's electronic permittivity can be far off.", "Spin–orbit coupling may invert the bands, and these values, which leave it out, could then be far off."]}, "run_times": {"this_property": ["HSE06 single point (6 atoms, 75 k-points, spin-polarised): 47 s on 16 vCPUs (Intel Xeon).", "HSE06 DFPT permittivity and Born charges with their ground state (6 atoms, 75 k-points, 1,152-point non-uniform k-mesh for the field's response in a reduced basis, 18-point k-mesh for the exact exchange in that response, spin-polarised): 21 min on 32 vCPUs (Intel Xeon).", "Together these used 11 vCPU-hours."]}}